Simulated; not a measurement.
{"formula": "TlAsI4", "space_group": "C2/c", "property": "orbital make-up of the electronic states", "method": {"name": "r²SCAN+rVV10, with Löwdin's projections of the states", "program": "our DFT code", "known_error": "In our tests on 61 crystals, our DFT code and VASP agreed within 0.05 eV on a centre and 1 point on a share nine times in ten, but another choice of orbitals often changes a share by 10 to 60% of itself, and typically moves a centre by 0.1 eV, or by 0.3 for an early metal's d and 0.7 for a metal's p."}, "notes": ["Our DFT code projects the states on free atoms' orbitals, made orthogonal by Löwdin's method, and our own script averages over energy, so counts and shares are approximate.", "A shell's centre is the mean energy of the middle 80% of its filled states, over all its element's atoms, and its marks are the means around their 10% and 90% points. Its count includes its share of the bonds, so a formally empty shell has one too.", "Energies are from the valence-band top, and states are counted down to −17 eV. A shell may have gaps between its marks, so its centre is a mean and needn't be a level. Weight in a distant band can pull a mark far out, and the centre too.", "The shares of the highest filled and the lowest empty state are means over any states that are degenerate with them. Those within 0.3 eV can differ, since a flatter band nearby can outweigh that state.", "The rest of the states lies in shells that aren't named, such as most elements' outer s, or in no orbital, as between the atoms.", "These states are calculated without spin–orbit coupling, which would split I 5p and Tl 6p.", "The remaining notes are on the crystal's structure and ground state.", "Without spin–orbit coupling, the gap in r²SCAN+rVV10 of a halide of Tl or Pb is typically about 10% too narrow.", "With spin–orbit coupling a gap in r²SCAN+rVV10 is usually too narrow, so it needn't be nearer the real one than the gap without."], "structure": {"cell": {"a": 10.82, "b": 15.517, "c": 7.337, "beta": 110.8}, "sites": [["Tl", "4e", 0, 0.2517, 0.25], ["As", "4e", 0, 0.9271, 0.25], ["I", "8f", 0.1608, 0.0669, 0.1601], ["I", "8f", 0.1746, 0.1956, 0.7136]], "relaxed_in": "r²SCAN+rVV10", "starting_structure": "a calculated one from the Alexandria database"}, "values": {"filled_shells": {"Tl 6s": {"electrons_per_atom": 2.0, "centre_eV": -4.15, "lower_mark_eV": -5.0, "upper_mark_eV": -0.7}, "Tl 6p": {"electrons_per_atom": 0.9, "centre_eV": null, "lower_mark_eV": null, "upper_mark_eV": -0.9}, "As 4s": {"electrons_per_atom": 2.0, "centre_eV": -10.13, "lower_mark_eV": -13.4, "upper_mark_eV": -2.4}, "As 4p": {"electrons_per_atom": 2.7, "centre_eV": null, "lower_mark_eV": null, "upper_mark_eV": -2.5}, "I 5p": {"electrons_per_atom": 5.2, "centre_eV": -1.6, "lower_mark_eV": -4.0, "upper_mark_eV": -0.5}}, "shares_within_0.3_eV_of_the_valence_band_top_percent": {"I 5p": 84, "Tl 6s": 10, "As 4s": 4, "As 4p": 1, "Tl 6p": 1, "the rest": 1}, "shares_within_0.3_eV_of_the_conduction_band_bottom_percent": {"As 4p": 49, "I 5p": 34, "Tl 6p": 9, "the rest": 8}, "shares_of_the_highest_filled_state_percent": {"I 5p": 82, "Tl 6s": 13, "As 4s": 3, "Tl 6p": 1, "the rest": 1}, "shares_of_the_lowest_empty_state_percent": {"As 4p": 50, "I 5p": 22, "Tl 6p": 14, "the rest": 13}}, "ground_state": {"method": "r²SCAN+rVV10", "program": "our DFT code", "energy_above_hull_meV_per_atom": 82, "magnetic_order": "none"}, "notes_on_the_results": {"notes": ["Part of Tl 6p lies far down, among the s bands, which pull its lower mark down to −12.3 eV, and can pull its centre too, which comes out at −3.54 eV, so neither is given as a value.", "Part of As 4p lies far down, among the s bands, which pull its lower mark down to −9.7 eV, and can pull its centre too, which comes out at −4.02 eV, so neither is given as a value."]}, "run_times": {"this_property": ["Our DFT code, r²SCAN+rVV10 single point with density of states (12 atoms, 36 k-points, 392-point k-mesh for the density of states): 80 s on 16 vCPUs (Intel Xeon)."]}}